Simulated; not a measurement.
{"formula": "Mg3HgS4", "space_group": "Pmn2_1", "property": "point defect", "of": {"defect": "F on S's site", "site": ["S", "2a", 0, 0.1791, 0.6277]}, "method": {"name": "r²SCAN supercell at one k-point, searched from several starting structures in PBEsol, corrected for its size, and set against HSE06's band edges", "program": "VASP 6.6.1, with our DFT code for the band edges and the permittivity, and pydefect 0.10.1 for the correction", "known_error": "Twenty donors' levels were 0.15 eV from measured ones on average, but the seven deeper than 0.1 eV were 0.4 off and the worst 1.4; formation energies were 0.5 eV off for Schottky and Frenkel pairs, nearly all in halides, and a like calculation of neutral oxygen vacancies was 0.8 eV off."}, "notes": ["The remaining notes are on the crystal's structure and ground state.", "The gap in r²SCAN is typically 20 to 30% too narrow, by our tests."], "caution": "Some of these results are doubtful; see the notes after them.", "structure": {"cell": {"a": 8.114, "b": 7.025, "c": 6.585}, "sites": [["Mg", "2a", 0, 0.1684, 0], ["Mg", "4b", 0.2501, 0.6662, 0.0005], ["Hg", "2a", 0, 0.8333, 0.4975], ["S", "2a", 0, 0.1791, 0.6277], ["S", "2a", 0, 0.8351, 0.1064], ["S", "4b", 0.2413, 0.3389, 0.1282]], "relaxed_in": "r²SCAN", "starting_structure": "a calculated one from the Alexandria database"}, "values": {"host_band_gap_eV": 3.22, "stable_charges": null, "transition_levels": [{"charges": "+1/0", "above_valence_band_eV": null, "below_conduction_band_eV": null}, {"charges": "0/-1", "above_valence_band_eV": null, "below_conduction_band_eV": null}], "formation_energy_with_fermi_level_at_valence_band_top_eV": {"+1": -0.42, "0": null, "-1": 4.18}, "formation_energy_with_fermi_level_in_mid_gap_eV": null, "growth_for_these_energies": {"favours_the_defect": "most", "chemical_potentials_from_elements_at_0_K_eV": {"F": -4.32, "S": -0.48}, "in_equilibrium_with": ["the phases into which the crystal would decompose, in its place", "elemental Hg", "solid HgS from the Materials Project", "solid MgS from the Materials Project", "solid MgF₂ from the Materials Project"]}, "unpaired_electrons": {"+1": 0, "0": 1, "-1": 0}}, "ground_state": {"method": "r²SCAN", "program": "our DFT code", "energy_above_hull_meV_per_atom": 29, "magnetic_order": "none"}, "notes_on_the_results": {"notes": ["Charges from +1 to −1 were calculated, in a supercell of 48 atoms whose images lie 9.6 Å apart. There, at one mean-value k-point, away from Γ, VASP relaxed 13 defect structures with PBEsol, and then, with r²SCAN, the best at each charge that the defect held. A relaxation stops, often at its first step in the second functional, once it is predicted to gain under 4 meV more in the first or 8 meV in the second, and that gain is counted. One that runs out of steps may have up to 50 meV left. The size correction (after Kumagai and Oba) uses a static permittivity of 8.0 to 8.7 by axis. Of three sites it is on the one that is lowest at a charge of +1, by 0.01 and 0.04 eV in PBEsol. Its other charges were started only there, and on another site its levels may differ.", "Aligned by the mean electrostatic potential, HSE06's valence-band top lies 0.41 eV below r²SCAN's, and its conduction-band bottom 0.14 eV above r²SCAN's, whose gap is 2.67 eV with the supercell's settings. These values leave out spin–orbit coupling, which hardly changes the ground state's gap. Unless it is said below, a deep level stays put while those edges move, so its depth changes by that edge's shift.", "The charges' crossing (+1/−1) lies 2.30 eV above the valence-band top.", "At a charge of +1, it has 3 Mg at 2.13 Å, where S had 3 Mg at 2.45 Å and 1 Hg at 2.58 Å (of which 1 Hg is now 3.90 Å away), and lies 0.6 Å off the site, and one Hg atom has moved 0.8 Å away from the defect's site. At a charge of −1, it has 3 Mg at 2.06 to 2.10 Å, where S had 3 Mg at 2.45 Å and 1 Hg at 2.58 Å (of which 1 Hg is now 2.94 Å away), and lies 1.2 Å off the site, and one Hg atom has moved 0.8 Å towards the defect's site. At a charge of 0 the defect has the localised electron. 44% of its orbital is on one Hg, with 41% in all on three S nearby. The Hg's 3 bonds to S, of 2.50 Å, lengthen by between 0.20 and 0.23 Å. The Hg moves 0.91 Å relative to those neighbours.", "These energies put the crystal 29 meV per atom above its competing phases of other formulas, which is within the functional's error, so it is taken as level with them, which narrows the chemical potentials' range or fixes them.", "The following capture's numbers are only for information, and aren't settled, since the energy of one of its two charges isn't. At a charge of 0 the defect can capture a hole from the valence-band top, which frees 2.14 eV. The atoms then move, by 12.7 amu^½ Å in mass-weighted distance, and give 1.19 eV to phonons, so the emission peaks at 0.95 eV. Of that relaxation, 0.15 eV is the correction for the cell's size, mostly for the ions' polarisation beyond it. The motion and its forces are only those within the cell. By the forces that set off that motion, the phonons' mean energy is 22 meV, and so the Huang–Rhys factor is 55. That makes the band 0.38 eV wide at half its height in the cold, and 0.60 eV at 300 K. The two states' parabolas cross 0.19 eV up, which is the classical barrier to capture without light. Any error in HSE06's gap passes into these energies.", "At a charge of 0 the electron is loosely trapped. In our tests such ones came out up to 1.1 eV deeper than in HSE06, so that charge's energy and levels aren't settled. That charge may be the lowest in mid-gap, so the energy there isn't settled.", "These numbers aren't settled, and are only for information. The charges that came out stable are +1, 0 and −1. With the Fermi level at the valence-band top, the formation energy came out at 1.72 eV at a charge of 0. A localised carrier's energy is from an orbital of the distorted cell without it, and moves with its band edge from r²SCAN to HSE06. Counted from the valence-band top, the runs put the level (+1/0) at 2.13 eV and the level (0/−1) at 2.47 eV. In mid-gap the formation energy came out at 1.19 eV.", "F₂ is taken as no richer than at 1000 K and 1 bar, and all else is at 0 K. With the Fermi level less than 0.42 eV above the valence-band top its energy is below zero, so it would form until it had pushed the Fermi level back.", "Only the nearest neighbours are listed, so longer bonds may be left out. HSE06 often makes so wide a gap too narrow, by a few tenths of an eV or, in the widest, by over 2 eV, so levels may lie further from one edge or both than is given, and one just inside the true gap may be missed. The edges' error also passes into the formation energies of charged states, and of those with a shallow or localised carrier."]}, "run_times": {"this_property": ["Our DFT code, r²SCAN single point (16 atoms, 36 k-points): 15 s on 4 vCPUs (AMD EPYC).", "Our DFT code, HSE06 single point (16 atoms, 36 k-points): 96 s on 16 vCPUs (AMD EPYC).", "Our DFT code, r²SCAN single point with band energies (16 atoms, 54 k-points, bands at 4 k-points): 17 s on 4 vCPUs (AMD EPYC).", "Our DFT code, r²SCAN DFPT Γ-point phonons, permittivity and Born charges with their ground state (16 atoms, 48 k-points, further k-points of its own for the field's response): 66 s on 16 vCPUs (AMD EPYC).", "pydefect, finite-size charge corrections, 15 runs: 2 to 3 s each on 4 vCPUs, summing to 32 s.", "Its runs, timed or not, include those on the perfect crystal, and any on an element, but not those behind its hull of competing phases."]}}